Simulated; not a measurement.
{"formula": "OsOBr2", "space_group": "Immm", "property": "altermagnetism and spin splitting", "method": {"name": "r²SCAN+rVV10", "program": "dft", "known_error": "Its classing of a given order agreed with a second analysis for all 137 antiferromagnets in our tests, so it is as sure as the calculated order and structure."}, "notes": ["In the calculated order, spins are opposed in all of the Os–Os pairs at 3.70 Å and in none at 3.77 Å. The real crystal's pattern can be another.", "The values leave out spin–orbit coupling.", "The remaining notes are on the crystal's structure and ground state.", "Without a U, the gap in r²SCAN+rVV10 of a compound with moments on an open d shell can be several times too narrow.", "r²SCAN+rVV10 can choose the wrong magnetic order, or give one to a crystal that really has none."], "caution": "The crystal's structure or ground state is in some doubt; see the notes after the results.", "structure": {"cell": {"a": 3.701, "b": 3.767, "c": 11.911}, "sites": [["Os", "2a", 0, 0, 0], ["O", "2b", 0, 0.5, 0.5], ["Br", "4j", 0.5, 0, 0.3577]], "relaxed_in": "r²SCAN+rVV10", "starting_structure": "a calculated one from the Open Quantum Materials Database"}, "values": {"is_altermagnet": false, "largest_spin_moment_within_a_sphere_μB": 0.34}, "ground_state": {"method": "r²SCAN+rVV10", "program": "dft", "energy_above_hull_meV_per_atom": 0, "magnetic_order": "antiferromagnetic"}, "notes_on_the_results": {"notes": ["It isn't an altermagnet, since a translation takes one spin's atoms to the other's, which makes the two spins' bands the same at every k-point. None of the orders that were searched is one.", "The remaining notes are on the crystal's structure and ground state.", "The ground state leaves out spin–orbit coupling, which is strong on Os, and can change or remove the moments, and with them the order and any gap.", "By the formula's charges, its Os has four 5d electrons, and in an octahedron spin–orbit coupling usually leaves such an ion with no moment (J = 0). So the real crystal may well have no moments on Os, and no order of them. In our tests K₂OsBr₆ and Ba₂YIrO₆ kept their moments even with the coupling, though both are really non-magnetic (Warzanowski et al., doi:10.1103/PhysRevB.108.125120, 2023; and Hammerath et al., arXiv:1707.06027, 2017)."]}}